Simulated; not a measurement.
{"series": "Ions by the loss of Cl from MCl2(OMe), in the gas", "what_changes": "the central atom, M", "about": "These values are gathered from the members' own records, and the series may have further members that aren't given here. A pair of members is compared in the methods that have both. The methods disagree on it if two put it in opposite orders, each by more than any stated margin, and it's otherwise too close to tell if one is within that margin. Signs are counted likewise. A percentage is null where the mean size is within the margin. Agreement between methods doesn't show that they're right.", "quantities": [{"quantity": "the threshold at 0 K of dissociative attachment, with the electron on what is lost, in eV", "methods_and_checks": ["A threshold is the least energy that an electron has to bring for the parts at rest, with no barrier or resonance calculated, and a negative one means that the step gives out energy. Single points in PySCF, in a triple-zeta basis with diffuse functions (quadruple zeta for CCSD(T)), on ωB97X-D3(BJ) structures, with a shared spin–orbit shift and, unless the value is vertical, zero-point energy. A member may never have been made. Each ion has the lowest form that any start reached. Other isomers weren't searched for, and may lie lower. Thresholds of attachment aren't checked against measurements."], "members": [{"member": "e⁻ + ScCl2(OMe) → ScCl(OMe) + Cl⁻", "ωB97M-V": 1.64, "PBE0-D3(BJ)": 1.67, "r²SCAN-D4": 1.72, "B2GP-PLYP-D3(BJ)": 1.75, "CCSD(T)": 1.79}, {"member": "e⁻ + YCl2(OMe) → YCl(OMe) + Cl⁻", "ωB97M-V": 1.78, "PBE0-D3(BJ)": 1.69, "r²SCAN-D4": 1.72, "B2GP-PLYP-D3(BJ)": 1.73, "CCSD(T)": 1.77}, {"member": "e⁻ + LaCl2(OMe) → LaCl(OMe) + Cl⁻", "ωB97M-V": 1.82, "PBE0-D3(BJ)": 1.71, "r²SCAN-D4": 1.7, "B2GP-PLYP-D3(BJ)": 1.75, "CCSD(T)": 1.75}, {"member": "e⁻ + ZrCl2(OMe) → ZrCl(OMe) + Cl⁻", "note": "The singlet of ZrCl(OMe) lies too close to its triplet to be sure of its spin.", "ωB97M-V": 1.83, "PBE0-D3(BJ)": 1.8, "r²SCAN-D4": 1.82, "B2GP-PLYP-D3(BJ)": 1.9, "CCSD(T)": 1.88}, {"member": "e⁻ + HfCl2(OMe) → HfCl(OMe) + Cl⁻", "ωB97M-V": 1.44, "PBE0-D3(BJ)": 1.76, "r²SCAN-D4": 1.87, "B2GP-PLYP-D3(BJ)": 1.59, "CCSD(T)": 1.46}, {"member": "e⁻ + TaCl2(OMe) → TaCl(OMe) + Cl⁻", "note": "The methods disagree on the spin of TaCl(OMe): the quartet is lower in PBE0-D3(BJ) and r²SCAN-D4, by up to 0.14 eV. The relaxed TaCl(OMe) is taken as the doublet in every method. In ωB97M-V, TaCl2(OMe) is a mixture of spins (⟨S²⟩ is 0.26, against 0.00 for a pure singlet), and no energy is corrected for that. Its own record has more doubts.", "ωB97M-V": 1.11, "PBE0-D3(BJ)": 1.23, "r²SCAN-D4": 1.24, "B2GP-PLYP-D3(BJ)": 1.25, "CCSD(T)": 1.16}, {"member": "e⁻ + MoCl2(OMe) → MoCl(OMe) + Cl⁻", "ωB97M-V": 0.64, "PBE0-D3(BJ)": 0.69, "r²SCAN-D4": 0.71, "B2GP-PLYP-D3(BJ)": 0.75, "CCSD(T)": 0.67}, {"member": "e⁻ + BCl2(OMe) → BCl(OMe) + Cl⁻", "ωB97M-V": 1.65, "PBE0-D3(BJ)": 1.55, "r²SCAN-D4": 1.45, "B2GP-PLYP-D3(BJ)": 1.56, "CCSD(T)": 1.61}, {"member": "e⁻ + AlCl2(OMe) → AlCl(OMe) + Cl⁻", "ωB97M-V": 1.52, "PBE0-D3(BJ)": 1.37, "r²SCAN-D4": 1.37, "B2GP-PLYP-D3(BJ)": 1.46, "CCSD(T)": 1.51}, {"member": "e⁻ + GaCl2(OMe) → GaCl(OMe) + Cl⁻", "ωB97M-V": 0.61, "PBE0-D3(BJ)": 0.61, "r²SCAN-D4": 0.56, "B2GP-PLYP-D3(BJ)": 0.68, "CCSD(T)": 0.73}, {"member": "e⁻ + InCl2(OMe) → InCl(OMe) + Cl⁻", "ωB97M-V": 0.15, "PBE0-D3(BJ)": 0.09, "r²SCAN-D4": 0.03, "B2GP-PLYP-D3(BJ)": 0.13, "CCSD(T)": 0.2}, {"member": "e⁻ + SiCl2(OMe) → SiCl(OMe) + Cl⁻", "ωB97M-V": -1.03, "PBE0-D3(BJ)": -0.67, "r²SCAN-D4": -0.57, "B2GP-PLYP-D3(BJ)": -0.82, "CCSD(T)": -0.89}, {"member": "e⁻ + GeCl2(OMe) → GeCl(OMe) + Cl⁻", "ωB97M-V": -1.8, "PBE0-D3(BJ)": -1.58, "r²SCAN-D4": -1.52, "B2GP-PLYP-D3(BJ)": -1.71, "CCSD(T)": -1.74}, {"member": "e⁻ + SnCl2(OMe) → SnCl(OMe) + Cl⁻", "ωB97M-V": -1.8, "PBE0-D3(BJ)": -1.65, "r²SCAN-D4": -1.58, "B2GP-PLYP-D3(BJ)": -1.83, "CCSD(T)": -1.81}, {"member": "e⁻ + SbCl2(OMe) → SbCl(OMe) + Cl⁻", "ωB97M-V": -0.03, "PBE0-D3(BJ)": 0.03, "r²SCAN-D4": 0.01, "B2GP-PLYP-D3(BJ)": 0.02, "CCSD(T)": 0.04}], "agreement": {"margin": 0.05, "all methods": {"on_each_member's_sign": {"agree": 13, "disagree": 0, "too_close_to_tell": 2}, "on_each_pair's_order": {"agree": 90, "disagree": 6, "too_close_to_tell": 9}}, "PBE0-D3(BJ) against ωB97M-V": {"on_each_member's_sign": {"agree": 14, "disagree": 0, "too_close_to_tell": 1}, "on_each_pair's_order": {"agree": 91, "disagree": 4, "too_close_to_tell": 10}, "mean_difference": 0.0513, "mean_absolute_difference_as_percent_of_the_mean_size": 9.8, "mean_absolute_difference_in_changes_between_members_as_percent_of_their_mean_size": 12.6}, "r²SCAN-D4 against ωB97M-V": {"on_each_member's_sign": {"agree": 13, "disagree": 0, "too_close_to_tell": 2}, "on_each_pair's_order": {"agree": 90, "disagree": 5, "too_close_to_tell": 10}, "mean_difference": 0.0667, "mean_absolute_difference_as_percent_of_the_mean_size": 12.8, "mean_absolute_difference_in_changes_between_members_as_percent_of_their_mean_size": 16.5}, "B2GP-PLYP-D3(BJ) against ωB97M-V": {"on_each_member's_sign": {"agree": 14, "disagree": 0, "too_close_to_tell": 1}, "on_each_pair's_order": {"agree": 95, "disagree": 1, "too_close_to_tell": 9}, "mean_difference": 0.0453, "mean_absolute_difference_as_percent_of_the_mean_size": 7.0, "mean_absolute_difference_in_changes_between_members_as_percent_of_their_mean_size": 7.6}, "CCSD(T) against ωB97M-V": {"on_each_member's_sign": {"agree": 14, "disagree": 0, "too_close_to_tell": 1}, "on_each_pair's_order": {"agree": 96, "disagree": 0, "too_close_to_tell": 9}, "mean_difference": 0.04, "mean_absolute_difference_as_percent_of_the_mean_size": 4.7, "mean_absolute_difference_in_changes_between_members_as_percent_of_their_mean_size": 5.2}}}, {"quantity": "the threshold at 0 K of dissociative ionisation, in eV", "methods_and_checks": ["A threshold is the least energy that an electron has to bring for the parts at rest, with no barrier or resonance calculated, and a negative one means that the step gives out energy. Single points in PySCF, in a triple-zeta basis with diffuse functions (quadruple zeta for CCSD(T)), on ωB97X-D3(BJ) structures, with a shared spin–orbit shift and, unless the value is vertical, zero-point energy. A member may never have been made. Each ion has the lowest form that any start reached. Other isomers weren't searched for, and may lie lower. The check that follows covers only the members that are marked as within it. On 16 measured thresholds of dissociative ionisation (of halomethanes, three hydrides and three carbonyls), ωB97M-V is off by a mean of 0.25 eV (2.1%), which passes the limit of 3% that was set beforehand, as do its trends."], "members": [{"member": "e⁻ + ScCl2(OMe) → ScCl(OMe)⁺ + Cl + 2 e⁻", "ωB97M-V": 11.59, "PBE0-D3(BJ)": 11.53, "r²SCAN-D4": 11.52, "B2GP-PLYP-D3(BJ)": 11.62, "CCSD(T)": 11.68}, {"member": "e⁻ + YCl2(OMe) → YCl(OMe)⁺ + Cl + 2 e⁻", "ωB97M-V": 11.3, "PBE0-D3(BJ)": 11.19, "r²SCAN-D4": 11.22, "B2GP-PLYP-D3(BJ)": 11.24, "CCSD(T)": 11.32}, {"member": "e⁻ + LaCl2(OMe) → LaCl(OMe)⁺ + Cl + 2 e⁻", "ωB97M-V": 10.64, "PBE0-D3(BJ)": 10.56, "r²SCAN-D4": 10.57, "B2GP-PLYP-D3(BJ)": 10.59, "CCSD(T)": 10.57}, {"member": "e⁻ + ZrCl2(OMe) → ZrCl(OMe)⁺ + Cl + 2 e⁻", "ωB97M-V": 11.82, "PBE0-D3(BJ)": 11.76, "r²SCAN-D4": 11.8, "B2GP-PLYP-D3(BJ)": 11.82, "CCSD(T)": 11.86}, {"member": "e⁻ + HfCl2(OMe) → HfCl(OMe)⁺ + Cl + 2 e⁻", "ωB97M-V": 12.0, "PBE0-D3(BJ)": 11.91, "r²SCAN-D4": 12.03, "B2GP-PLYP-D3(BJ)": 11.92, "CCSD(T)": 11.99}, {"member": "e⁻ + TaCl2(OMe) → TaCl(OMe)⁺ + Cl + 2 e⁻", "note": "In ωB97M-V, TaCl2(OMe) is a mixture of spins (⟨S²⟩ is 0.26, against 0.00 for a pure singlet), and no energy is corrected for that.", "ωB97M-V": 12.01, "PBE0-D3(BJ)": 11.82, "r²SCAN-D4": 11.89, "B2GP-PLYP-D3(BJ)": 11.88, "CCSD(T)": 11.96}, {"member": "e⁻ + MoCl2(OMe) → MoCl(OMe)⁺ + Cl + 2 e⁻", "ωB97M-V": 11.67, "PBE0-D3(BJ)": 11.62, "r²SCAN-D4": 11.6, "B2GP-PLYP-D3(BJ)": 11.54, "CCSD(T)": 11.55}, {"member": "e⁻ + BCl2(OMe) → BCl(OMe)⁺ + Cl + 2 e⁻", "ωB97M-V": 11.68, "PBE0-D3(BJ)": 11.75, "r²SCAN-D4": 11.76, "B2GP-PLYP-D3(BJ)": 11.58, "CCSD(T)": 11.71}, {"member": "e⁻ + AlCl2(OMe) → AlCl(OMe)⁺ + Cl + 2 e⁻", "ωB97M-V": 12.32, "PBE0-D3(BJ)": 12.33, "r²SCAN-D4": 12.4, "B2GP-PLYP-D3(BJ)": 12.24, "CCSD(T)": 12.34}, {"member": "e⁻ + GaCl2(OMe) → GaCl(OMe)⁺ + Cl + 2 e⁻", "ωB97M-V": 11.97, "PBE0-D3(BJ)": 11.95, "r²SCAN-D4": 12.04, "B2GP-PLYP-D3(BJ)": 11.9, "CCSD(T)": 12.0}, {"member": "e⁻ + InCl2(OMe) → InCl(OMe)⁺ + Cl + 2 e⁻", "ωB97M-V": 11.5, "PBE0-D3(BJ)": 11.42, "r²SCAN-D4": 11.49, "B2GP-PLYP-D3(BJ)": 11.39, "CCSD(T)": 11.49}, {"member": "e⁻ + SiCl2(OMe) → SiCl(OMe)⁺ + Cl + 2 e⁻", "ωB97M-V": 11.72, "PBE0-D3(BJ)": 11.83, "r²SCAN-D4": 11.84, "B2GP-PLYP-D3(BJ)": 11.69, "CCSD(T)": 11.79}, {"member": "e⁻ + GeCl2(OMe) → GeCl(OMe)⁺ + Cl + 2 e⁻", "ωB97M-V": 11.48, "PBE0-D3(BJ)": 11.48, "r²SCAN-D4": 11.5, "B2GP-PLYP-D3(BJ)": 11.43, "CCSD(T)": 11.51}, {"member": "e⁻ + SnCl2(OMe) → SnCl(OMe)⁺ + Cl + 2 e⁻", "ωB97M-V": 11.08, "PBE0-D3(BJ)": 11.05, "r²SCAN-D4": 11.17, "B2GP-PLYP-D3(BJ)": 11.09, "CCSD(T)": 11.2}, {"member": "e⁻ + SbCl2(OMe) → SbCl(OMe)⁺ + Cl + 2 e⁻", "ωB97M-V": 11.17, "PBE0-D3(BJ)": 11.16, "r²SCAN-D4": 11.17, "B2GP-PLYP-D3(BJ)": 11.05, "CCSD(T)": 11.12}], "agreement": {"margin": 0.05, "all methods": {"on_each_member's_sign": {"agree": 15, "disagree": 0}, "on_each_pair's_order": {"agree": 87, "disagree": 3, "too_close_to_tell": 15}}, "PBE0-D3(BJ) against ωB97M-V": {"on_each_member's_sign": {"agree": 15, "disagree": 0}, "on_each_pair's_order": {"agree": 93, "disagree": 1, "too_close_to_tell": 11}, "mean_difference": -0.0393, "mean_absolute_difference_as_percent_of_the_mean_size": 0.6, "mean_absolute_difference_in_changes_between_members_as_percent_of_their_mean_size": 16.8}, "r²SCAN-D4 against ωB97M-V": {"on_each_member's_sign": {"agree": 15, "disagree": 0}, "on_each_pair's_order": {"agree": 90, "disagree": 0, "too_close_to_tell": 15}, "mean_difference": 0.00333, "mean_absolute_difference_as_percent_of_the_mean_size": 0.5, "mean_absolute_difference_in_changes_between_members_as_percent_of_their_mean_size": 17.9}, "B2GP-PLYP-D3(BJ) against ωB97M-V": {"on_each_member's_sign": {"agree": 15, "disagree": 0}, "on_each_pair's_order": {"agree": 95, "disagree": 1, "too_close_to_tell": 9}, "mean_difference": -0.0647, "mean_absolute_difference_as_percent_of_the_mean_size": 0.6, "mean_absolute_difference_in_changes_between_members_as_percent_of_their_mean_size": 12.1}, "CCSD(T) against ωB97M-V": {"on_each_member's_sign": {"agree": 15, "disagree": 0}, "on_each_pair's_order": {"agree": 94, "disagree": 2, "too_close_to_tell": 9}, "mean_difference": 0.00933, "mean_absolute_difference_as_percent_of_the_mean_size": 0.4, "mean_absolute_difference_in_changes_between_members_as_percent_of_their_mean_size": 14.8}}}, {"quantity": "the threshold at 0 K of dissociative attachment, with the electron on what remains, in eV", "methods_and_checks": ["A threshold is the least energy that an electron has to bring for the parts at rest, with no barrier or resonance calculated, and a negative one means that the step gives out energy. Single points in PySCF, in a triple-zeta basis with diffuse functions (quadruple zeta for CCSD(T)), on ωB97X-D3(BJ) structures, with a shared spin–orbit shift and, unless the value is vertical, zero-point energy. A member may never have been made. Each ion has the lowest form that any start reached. Other isomers weren't searched for, and may lie lower. Thresholds of attachment aren't checked against measurements."], "members": [{"member": "e⁻ + ScCl2(OMe) → ScCl(OMe)⁻ + Cl", "note": "In the reference determinant of CCSD(T), ScCl(OMe)⁻ is a mixture of spins (⟨S²⟩ is 0.35, against 0.00 for a pure singlet), which makes CCSD(T) less sure.", "ωB97M-V": 4.22, "PBE0-D3(BJ)": 4.32, "r²SCAN-D4": 4.36, "B2GP-PLYP-D3(BJ)": 4.29, "CCSD(T)": 4.2}, {"member": "e⁻ + YCl2(OMe) → YCl(OMe)⁻ + Cl", "ωB97M-V": 4.24, "PBE0-D3(BJ)": 4.22, "r²SCAN-D4": 4.41, "B2GP-PLYP-D3(BJ)": 4.16, "CCSD(T)": 4.03}, {"member": "e⁻ + LaCl2(OMe) → LaCl(OMe)⁻ + Cl", "ωB97M-V": 4.47, "PBE0-D3(BJ)": 4.41, "r²SCAN-D4": 4.58, "B2GP-PLYP-D3(BJ)": 4.34, "CCSD(T)": 4.16}, {"member": "e⁻ + ZrCl2(OMe) → ZrCl(OMe)⁻ + Cl", "ωB97M-V": 4.29, "PBE0-D3(BJ)": 4.44, "r²SCAN-D4": 4.61, "B2GP-PLYP-D3(BJ)": 4.36, "CCSD(T)": 4.23}, {"member": "e⁻ + HfCl2(OMe) → HfCl(OMe)⁻ + Cl", "ωB97M-V": 4.36, "PBE0-D3(BJ)": 4.46, "r²SCAN-D4": 4.66, "B2GP-PLYP-D3(BJ)": 4.42, "CCSD(T)": 4.3}, {"member": "e⁻ + TaCl2(OMe) → TaCl(OMe)⁻ + Cl", "note": "The methods disagree on the spin of TaCl(OMe)⁻: the singlet is lower in r²SCAN-D4, by up to 0.09 eV. The relaxed TaCl(OMe)⁻ is taken as the triplet in every method. In ωB97M-V, TaCl2(OMe) is a mixture of spins (⟨S²⟩ is 0.26, against 0.00 for a pure singlet), and no energy is corrected for that.", "ωB97M-V": 3.86, "PBE0-D3(BJ)": 3.92, "r²SCAN-D4": 4.19, "B2GP-PLYP-D3(BJ)": 3.9, "CCSD(T)": 3.76}, {"member": "e⁻ + MoCl2(OMe) → MoCl(OMe)⁻ + Cl", "ωB97M-V": 2.81, "PBE0-D3(BJ)": 2.75, "r²SCAN-D4": 2.88, "B2GP-PLYP-D3(BJ)": 2.86, "CCSD(T)": 2.71}, {"member": "e⁻ + BCl2(OMe) → BCl(OMe)⁻ + Cl", "ωB97M-V": 4.23, "PBE0-D3(BJ)": 4.32, "r²SCAN-D4": 4.33, "B2GP-PLYP-D3(BJ)": 4.27, "CCSD(T)": 4.15}, {"member": "e⁻ + AlCl2(OMe) → AlCl(OMe)⁻ + Cl", "ωB97M-V": 3.05, "PBE0-D3(BJ)": 3.03, "r²SCAN-D4": 3.2, "B2GP-PLYP-D3(BJ)": 3.12, "CCSD(T)": 3.07}, {"member": "e⁻ + GaCl2(OMe) → GaCl(OMe)⁻ + Cl", "ωB97M-V": 1.46, "PBE0-D3(BJ)": 1.54, "r²SCAN-D4": 1.58, "B2GP-PLYP-D3(BJ)": 1.55, "CCSD(T)": 1.54}, {"member": "e⁻ + InCl2(OMe) → InCl(OMe)⁻ + Cl", "ωB97M-V": 0.75, "PBE0-D3(BJ)": 0.75, "r²SCAN-D4": 0.77, "B2GP-PLYP-D3(BJ)": 0.65, "CCSD(T)": 0.7}, {"member": "e⁻ + SiCl2(OMe) → SiCl(OMe)⁻ + Cl", "ωB97M-V": 2.23, "PBE0-D3(BJ)": 2.3, "r²SCAN-D4": 2.4, "B2GP-PLYP-D3(BJ)": 2.29, "CCSD(T)": 2.23}, {"member": "e⁻ + GeCl2(OMe) → GeCl(OMe)⁻ + Cl", "ωB97M-V": 1.02, "PBE0-D3(BJ)": 1.1, "r²SCAN-D4": 1.16, "B2GP-PLYP-D3(BJ)": 1.05, "CCSD(T)": 1.0}, {"member": "e⁻ + SnCl2(OMe) → SnCl(OMe)⁻ + Cl", "ωB97M-V": 0.71, "PBE0-D3(BJ)": 0.76, "r²SCAN-D4": 0.84, "B2GP-PLYP-D3(BJ)": 0.65, "CCSD(T)": 0.64}, {"member": "e⁻ + SbCl2(OMe) → SbCl(OMe)⁻ + Cl", "ωB97M-V": 2.02, "PBE0-D3(BJ)": 2.1, "r²SCAN-D4": 2.17, "B2GP-PLYP-D3(BJ)": 2.06, "CCSD(T)": 2.02}], "agreement": {"margin": 0.05, "all methods": {"on_each_member's_sign": {"agree": 15, "disagree": 0}, "on_each_pair's_order": {"agree": 94, "disagree": 4, "too_close_to_tell": 7}}, "PBE0-D3(BJ) against ωB97M-V": {"on_each_member's_sign": {"agree": 15, "disagree": 0}, "on_each_pair's_order": {"agree": 97, "disagree": 0, "too_close_to_tell": 8}, "mean_difference": 0.0467, "mean_absolute_difference_as_percent_of_the_mean_size": 2.3, "mean_absolute_difference_in_changes_between_members_as_percent_of_their_mean_size": 4.4}, "r²SCAN-D4 against ωB97M-V": {"on_each_member's_sign": {"agree": 15, "disagree": 0}, "on_each_pair's_order": {"agree": 97, "disagree": 1, "too_close_to_tell": 7}, "mean_difference": 0.161, "mean_absolute_difference_as_percent_of_the_mean_size": 5.5, "mean_absolute_difference_in_changes_between_members_as_percent_of_their_mean_size": 5.9}, "B2GP-PLYP-D3(BJ) against ωB97M-V": {"on_each_member's_sign": {"agree": 15, "disagree": 0}, "on_each_pair's_order": {"agree": 97, "disagree": 1, "too_close_to_tell": 7}, "mean_difference": 0.0167, "mean_absolute_difference_as_percent_of_the_mean_size": 2.3, "mean_absolute_difference_in_changes_between_members_as_percent_of_their_mean_size": 4.6}, "CCSD(T) against ωB97M-V": {"on_each_member's_sign": {"agree": 15, "disagree": 0}, "on_each_pair's_order": {"agree": 95, "disagree": 2, "too_close_to_tell": 8}, "mean_difference": -0.0653, "mean_absolute_difference_as_percent_of_the_mean_size": 2.7, "mean_absolute_difference_in_changes_between_members_as_percent_of_their_mean_size": 6.1}}}]}